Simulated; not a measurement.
{"formula": "Y2ScMgC", "space_group": "P4/mmm", "property": "Bader charges", "method": {"name": "r²SCAN, with Bader's analysis of the density", "program": "our DFT code", "known_error": "In our tests on over 100 crystals, our DFT code's and VASP's mean charges of an element differed by 0.01 e in the median, and by about 0.3 e at most, in perchlorates, where our DFT code's match a calculation with all the electrons."}, "notes": ["A Bader charge is not an oxidation state: in a salt it's usually smaller, and in an alloy it also counts how the atoms share the space.", "Our own script averages the atoms' charges, and gives any maximum of the density on a bond between two like atoms of a non-metal or metalloid to those atoms.", "Electrons between the atoms, as in an electride, count as an atom's unless the density has a maximum there."], "caution": "The crystal's structure or ground state is in some doubt; see the notes after the results.", "structure": {"cell": {"a": 5.04, "c": 4.538}, "sites": [["Y", "2e", 0, 0.5, 0.5], ["Sc", "1a", 0, 0, 0], ["Mg", "1c", 0.5, 0.5, 0], ["C", "1b", 0, 0, 0.5]], "relaxed_in": "r²SCAN", "starting_structure": "a calculated one from the Alexandria database"}, "values": {"mean_charges_e": {"Y": 1.38, "Sc": 1.32, "Mg": -1.59, "C": -2.49}, "mean_basin_volumes_Å3": {"Y": 19.8, "Sc": 15.3, "Mg": 39.0, "C": 21.4}}, "ground_state": {"method": "r²SCAN", "program": "our DFT code", "energy_above_hull_meV_per_atom": 17, "magnetic_order": "ferromagnetic", "kind_of_order_is_decided_in_this_method": false}, "notes_on_the_results": {"notes": ["The remaining notes are on the crystal's structure and ground state.", "The magnetic order is undecided, since the lowest states are too close to rank with confidence. DFT often gives a metal weak moments that the real one lacks, so this one's may not be real."]}, "run_times": {"this_property": ["Our DFT code, r²SCAN single point with Bader charges (5 atoms, 768 k-points, spin-polarised): 31 s on 4 vCPUs (AMD EPYC)."]}}